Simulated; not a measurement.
{"material": "amorphous Zr₈₃Hf₁₇ oxide", "family": "amorphous high-κ oxides", "design": {"base": "Zr", "second": "Hf", "second_percent": 17, "third": null, "third_percent": 0, "fourth": null, "fourth_percent": 0, "nitrogen": 0}, "nominal_atomic_percent": {"Hf": 5.67, "O": 66.67, "Zr": 27.67}, "method": "One cell of this glass, which learned potentials quenched from the melt and DFT then relaxed. One cell's values scatter about the glass's. Springs kept the hot anions from pairing. So fast a quench leaves more disorder than a real glass has, and the composition may really crystallise or unmix. VASP then calculated the cells in r²SCAN+rVV10 at one k-point, without spin. A cell counts as relaxed if no force is over 0.15 eV/Å. A learned potential proposes how the ions follow a strain or a field, and directions in which it slides are pinned. That can leave one cell's modulus a fifth too high. The moduli are Voigt's averages, an upper bound. Neighbours are counted within 1.32 times the cation's usual distance to its three nearest anions, and their means are over the cations. The mean bond length averages each kind of bond's median. The formation energy is from the elements' crystals and molecules, whose runs had their own cutoff and k-meshes, with no correction. The electrons' responses are plain r²SCAN's. The spectrum is of independent electrons on a finer mesh, with the empty bands raised by HSE06's shift. Tauc's line is fitted where α is 30,000 to 200,000 per cm, and no gap is given where it ends well below the cells' lowest transitions. The index is at 633 nm, from ε∞ in a finite field, with that spectrum's dispersion.", "check_against_measurements": {"summary": "Against measurements on dense films and bulk glasses of oxides and oxynitrides, this method's mean error, and its root-mean-square error in a change, were: density 1% low and 5% (45 cases); Young's modulus 18% low and 21% (29 cases); index 1% high and 3% (34 cases); dielectric constant κ 3% low and 37% (76 cases); Tauc gap 13% low and 23% (31 cases, and 1 with no value). Over amorphous materials of all sorts, they were 1% high and 2% for 50 bond lengths, and 1% high and 13% for 53 coordination numbers. No formation energy or thermal conductivity was compared.", "properties": {"density": {"bar": "met", "least_change_taken_as_resolved": "12%"}, "Young's modulus": {"bar": "missed, with an error in a change of 21% (23% among films), against a bar of 11% and 64% for predicting no change", "least_change_taken_as_resolved": "26%"}, "refractive index": {"bar": "missed, with an error in a change of 4.1% among films, against a bar of 3.5% and 19% for predicting no change", "least_change_taken_as_resolved": "7%"}, "dielectric constant κ": {"bar": "missed, with an error in a change of 37% (45% among films), against a bar of 15% and 90% for predicting no change", "least_change_taken_as_resolved": "57%"}, "Tauc gap": {"bar": "missed, with an error in a change of 23%, against a bar of 9% and 39% for predicting no change", "least_change_taken_as_resolved": "26%"}, "mean bond length": {"bar": "missed, with an error in a change of 2.7% among films, against a bar of 2% and 22% for predicting no change", "least_change_taken_as_resolved": "4%"}, "mean coordination number": {"bar": "missed, with an error in a change of 13% (15% among films), against a bar of 10% and 69% for predicting no change", "least_change_taken_as_resolved": "17%"}}}, "known_limit": "In the comparison with measurements, five of nine films with much La or Zr had a calculated κ of 1.6 to 1.8 times the measured one, though two of LaLuO₃ had a third too little. So a rise in κ that comes from adding either may not be real.", "atoms_in_the_cell": {"Hf": 5, "O": 66, "Zr": 28}, "density_g_per_cm3": 5.941, "youngs_modulus_gpa": 136.374, "mean_coordination": 6.394, "mean_bond_length_angstrom": 2.122, "formation_energy_ev_per_atom": -3.66, "static_dielectric_constant": 21.264, "refractive_index": 2.156, "tauc_gap_ev": 5.164, "bulk_modulus_gpa": 132.305, "shear_modulus_gpa": 51.338, "electronic_dielectric_constant": 4.493, "hse06_gap_between_levels_at_gamma_ev": 4.827, "failures": [], "structure_from_the_learned_potential": {"cubic_cell_side_angstrom": 10.78, "positions_angstrom": {"Hf": [[7.07, 9.664, 3.059], [7.157, 10.309, 10.607], [6.995, 4.846, 2.277], [1.499, 7.929, 8.207], [6.967, 5.786, 8.11]], "O": [[2.947, 3.891, 8.768], [7.31, 1.253, 9.379], [4.789, 10.219, 6.78], [6.962, 3.396, 5.434], [0.16, 4.492, 8.938], [8.787, 3.658, 9.943], [0.259, 6.604, 7.259], [4.777, 2.108, 6.434], [2.335, 0.991, 6.123], [4.662, 3.59, 0.389], [8.7, 3.548, 3.539], [0.606, 9.308, 0.887], [0.88, 6.02, 2.022], [8.812, 5.463, 1.374], [1.864, 8.48, 6.297], [8.619, 0.366, 3.804], [6.204, 9.159, 1.217], [0.547, 1.039, 3.758], [3.026, 7.258, 2.76], [3.059, 9.003, 9.009], [3.441, 9.056, 0.822], [8.193, 0.499, 1.241], [0.056, 9.279, 8.723], [7.9, 10.227, 7.621], [8.249, 6.502, 6.395], [5.717, 3.404, 3.283], [9.836, 6.007, 4.336], [3.341, 6.458, 0.387], [2.772, 3.77, 6.085], [2.876, 1.091, 1.208], [4.692, 1.566, 8.955], [0.035, 0.9, 1.165], [3.317, 9.743, 4.084], [2.814, 3.679, 1.998], [1.054, 2.616, 7.597], [10.497, 4.037, 6.17], [5.329, 6.735, 9.18], [8.588, 6.531, 9.203], [6.781, 7.901, 7.572], [1.726, 6.286, 4.923], [3.317, 1.961, 3.751], [0.671, 6.922, 10.152], [8.764, 8.876, 2.452], [5.411, 0.985, 0.573], [7.461, 9.053, 4.97], [2.187, 0.699, 9.388], [8.573, 9.157, 10.0], [4.208, 5.443, 4.209], [9.885, 1.497, 6.325], [5.886, 4.297, 9.003], [0.464, 8.783, 3.792], [10.68, 3.4, 1.272], [7.294, 3.044, 1.192], [8.235, 4.148, 7.515], [7.171, 5.777, 4.055], [5.624, 8.101, 3.492], [9.997, 1.387, 9.526], [0.94, 3.705, 3.76], [4.625, 7.712, 6.071], [9.792, 8.914, 6.369], [5.553, 9.879, 9.301], [5.775, 5.457, 6.489], [5.769, 0.673, 3.409], [2.822, 6.339, 8.185], [7.081, 0.97, 5.806], [5.88, 6.036, 1.256]], "Zr": [[3.133, 7.923, 4.778], [6.219, 2.751, 10.198], [3.816, 10.692, 10.429], [7.258, 2.012, 4.024], [4.455, 2.229, 1.995], [10.181, 4.819, 2.761], [0.852, 2.288, 5.448], [3.985, 0.506, 4.994], [9.799, 2.973, 8.104], [4.751, 8.362, 8.039], [6.526, 7.292, 5.319], [4.088, 5.208, 9.799], [1.533, 4.863, 7.373], [2.495, 5.199, 3.267], [1.4, 2.138, 2.245], [4.956, 4.005, 5.395], [8.794, 8.438, 8.167], [1.738, 7.611, 1.002], [0.043, 7.486, 5.304], [0.468, 10.69, 10.06], [4.814, 7.686, 1.631], [10.301, 10.074, 2.596], [8.803, 10.607, 5.847], [8.575, 4.711, 5.536], [9.889, 5.535, 10.295], [3.059, 2.097, 7.784], [9.191, 2.17, 0.528], [6.111, 0.661, 7.603]]}}, "structure_relaxed_by_dft": {"cubic_cell_side_angstrom": 10.797, "positions_angstrom": {"Hf": [[7.165, 9.562, 3.09], [7.039, 10.495, 0.011], [7.115, 4.873, 2.148], [1.528, 7.918, 8.353], [7.026, 5.777, 8.084]], "O": [[3.114, 3.856, 8.385], [7.246, 1.382, 9.495], [4.772, 10.242, 6.922], [6.849, 3.336, 5.167], [0.338, 4.548, 8.838], [9.0, 3.844, 9.742], [0.24, 6.629, 7.363], [4.782, 2.129, 6.762], [2.492, 1.09, 6.022], [4.354, 3.631, 0.32], [8.693, 3.552, 3.343], [0.723, 9.317, 1.006], [1.075, 5.92, 2.18], [8.95, 5.58, 1.282], [1.719, 8.596, 6.47], [8.71, 0.304, 3.844], [6.305, 9.087, 1.239], [0.689, 0.951, 3.7], [3.117, 7.209, 2.975], [3.125, 8.977, 9.087], [3.489, 9.018, 0.964], [7.883, 0.87, 1.41], [0.002, 9.167, 8.794], [7.838, 10.347, 7.721], [8.301, 6.462, 6.305], [6.086, 3.164, 2.647], [9.89, 5.982, 4.309], [3.386, 6.477, 0.387], [2.621, 3.907, 5.618], [2.741, 1.056, 1.335], [4.522, 1.395, 9.125], [10.53, 0.844, 1.189], [3.422, 9.964, 4.153], [2.722, 3.512, 2.297], [1.077, 2.607, 7.491], [10.491, 4.059, 6.134], [5.354, 6.716, 9.126], [8.612, 6.677, 9.191], [6.818, 7.904, 7.539], [1.715, 6.303, 5.2], [4.233, 2.274, 4.157], [0.765, 6.945, 10.267], [8.934, 8.925, 2.423], [5.275, 0.97, 0.661], [7.501, 9.003, 5.011], [1.981, 0.573, 9.509], [8.753, 9.677, 10.138], [4.443, 5.091, 4.024], [9.854, 1.484, 6.252], [5.85, 4.301, 8.969], [0.642, 8.659, 3.963], [10.644, 3.435, 1.106], [7.377, 3.428, 0.646], [8.167, 4.093, 7.373], [7.234, 5.783, 3.978], [5.76, 8.041, 3.489], [9.997, 1.466, 9.453], [0.741, 3.56, 3.721], [4.512, 7.784, 6.008], [9.675, 8.965, 6.488], [5.624, 9.876, 9.388], [5.827, 5.483, 6.46], [5.897, 0.398, 3.402], [2.822, 6.33, 8.194], [6.839, 0.874, 5.757], [5.934, 6.046, 1.178]], "Zr": [[2.864, 8.232, 4.841], [5.924, 2.781, 10.227], [3.676, 10.647, 10.551], [7.28, 1.916, 3.779], [4.321, 2.3, 2.066], [10.241, 4.869, 2.694], [0.842, 2.228, 5.408], [4.441, 0.521, 5.107], [9.869, 3.071, 8.018], [4.809, 8.381, 8.027], [6.476, 7.239, 5.295], [4.029, 5.259, 9.678], [1.573, 4.901, 7.187], [2.511, 5.086, 3.693], [1.16, 2.148, 2.113], [4.889, 3.874, 5.557], [8.758, 8.633, 8.351], [1.832, 7.536, 1.153], [10.664, 7.421, 5.519], [0.152, 10.601, 10.165], [4.866, 7.623, 1.706], [10.512, 10.005, 2.734], [8.662, 10.639, 5.881], [8.498, 4.667, 5.399], [9.974, 5.58, 10.193], [2.921, 1.861, 7.899], [9.065, 2.276, 0.338], [6.091, 0.69, 7.775]]}}, "run_times": ["melt and quench on the learned potential PET-MAD-S 1.6 (with VASP's single points, to correct its pressure), 6 runs (99 to 102 atoms): 4,863 to 7,827 s each on 4 vCPUs (AMD EPYC).", "r²SCAN+rVV10 relaxation in VASP, 6 runs (99 to 102 atoms): 268 to 1,756 s each on 16 vCPUs (AMD EPYC, Intel Xeon).", "r²SCAN response to a field in VASP, 4 runs (99 to 102 atoms): 1,008 to 2,651 s each on 16 vCPUs (AMD EPYC, Intel Xeon).", "r²SCAN+rVV10 force constants in VASP, 4 runs (99 to 102 atoms): 640 to 883 s each on 16 vCPUs (AMD EPYC).", "r²SCAN+rVV10 elastic constants in VASP, 6 runs (99 to 102 atoms): 757 to 1,436 s each on 16 vCPUs (AMD EPYC, Intel Xeon).", "HSE06 levels in VASP, 4 runs (99 to 102 atoms): 168 to 373 s each on 16 vCPUs (AMD EPYC, Intel Xeon).", "r²SCAN optical spectrum in VASP, 4 runs (99 to 102 atoms): 708 to 1,038 s each on 16 vCPUs (AMD EPYC)."]}